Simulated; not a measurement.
{"formula": "Cu2Ga2SeS3", "space_group": "C2", "property": "point defect", "of": {"defect": "Ga on Cu's site"}, "method": {"name": "HSE06 supercell at one k-point, with the atoms held where r²SCAN left them after a search in PBEsol, and corrected for its size", "program": "VASP 6.6.1, with our DFT code for the band gap and the permittivities, and pydefect 0.10.1 for the correction", "known_error": "This sort of defect wasn't checked systematically, but donors' levels deeper than 0.1 eV were 0.3 eV from measured ones on average, and anion vacancies' 0.5 eV."}, "notes": ["Charges from +2 to 0 were calculated, in a supercell of 48 atoms whose images lie 10.0 Å apart. There, at one mean-value k-point, away from Γ, VASP relaxed ten defect structures with PBEsol, and then, with r²SCAN, the best at each charge that the defect held. A relaxation stops, often at its first step in the second functional, once it is predicted to gain under 4 meV more in the first or 8 meV in the second, and that gain is counted. One that runs out of steps may have up to 50 meV left. The size correction (after Kumagai and Oba) uses a static permittivity of 9.9 to 10.7 by axis.", "Only the nearest neighbours are listed, so longer bonds may be left out.", "The remaining notes are on the crystal's structure and ground state.", "r²SCAN puts Cu's and Ag's filled d levels too high, so such a compound's gap is typically 0.6 to 1.1 eV too narrow, and can close."], "caution": "Some of these results are doubtful; see the notes after them.", "values": {"host_band_gap_eV": 1.93, "stable_charges": [2, 0], "further_charges_may_be_stable": true, "transition_levels": [{"charges": "+2/0", "above_valence_band_eV": 1.28, "below_conduction_band_eV": 0.65}]}, "structure": {"cell": {"a": 11.926, "b": 5.38, "c": 5.397, "beta": 116.67}, "sites": [["Cu", "4c", 0.1324, 0, 0.8679], ["Ga", "4c", 0.1267, 0.4804, 0.3825], ["Se", "2a", 0, 0.7444, 0], ["S", "2b", 0, 0.2353, 0.5], ["S", "4c", 0.2498, 0.2355, 0.2522]], "relaxed_in": "r²SCAN", "starting_structure": "a calculated one from the Open Quantum Materials Database"}, "ground_state": {"method": "r²SCAN", "program": "our DFT code", "energy_above_hull_meV_per_atom": 5, "magnetic_order": "none"}, "notes_on_the_results": {"notes": ["VASP then ran HSE06 on four of the defect's structures and on the perfect cell, with the atoms held. Those are the states that were stable in r²SCAN or might become so, and the hybrid hasn't tested any other charge. The valence-band top is the perfect cell's highest level, moved by r²SCAN's step from its k-point to the true top, and the gap of 1.9 eV is HSE06's by our DFT code.", "As the Fermi level rises through the gap, the defect's charge goes from +2 to 0. (+2/0) lies 1.28 eV above the valence-band top and 0.65 eV below the conduction-band bottom. It takes more than one electron at once (negative U), and there the charge +1 lies 0.12 eV higher. No negative state was found to be stable in the gap.", "Counting from the valence-band top, the study from r²SCAN's energies, in the same gap, has (+2/0) at 1.30 eV.", "At a charge of +2, it has 3 S at 2.31 Å and 1 Se at 2.39 Å, where Cu had 3 S at 2.29 Å and 1 Se at 2.43 Å. At a charge of 0, it has 3 S at 2.47 to 2.57 Å, 2 Ga at 2.73 to 2.99 Å and 1 Cu at 2.81 Å, where Cu had 3 S at 2.29 Å and 1 Se at 2.43 Å (of which 1 Se is now 3.38 Å away), and lies 1.1 Å off the site.", "No run was made at a negative charge, since the search stops where PBEsol shows no level of the defect's own for more electrons, so such a state isn't ruled out."]}, "run_times": {"this_property": ["Our DFT code, r²SCAN single point (8 atoms, 60 k-points): 6 s on 4 vCPUs (AMD EPYC).", "Our DFT code, HSE06 single point (8 atoms, 5×5×5 k-mesh): 72 s on 16 vCPUs (AMD EPYC).", "Our DFT code, r²SCAN single point with band energies (8 atoms, 128 k-points, bands at 4 k-points): 9 s on 4 vCPUs (AMD EPYC).", "Our DFT code, r²SCAN DFPT Γ-point phonons, permittivity and Born charges with their ground state (8 atoms, 128 k-points, 432-point k-mesh for the density and further k-points of its own for the field's response): 2.0 min on 16 vCPUs (AMD EPYC).", "pydefect, finite-size charge corrections, 17 runs: 2 to 3 s each on 4 vCPUs (AMD EPYC), summing to 40 s.", "Its runs, timed or not, include those on the perfect crystal, and the semilocal search for the defect's structures."]}}